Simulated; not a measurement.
{"formula": "Ir3Si", "space_group": "I4/mcm", "property": "core-level shift in X-ray photoemission", "of": {"line": "Ir 4f", "reference": "iridium, in space group 225"}, "method": {"name": "r²SCAN without spin–orbit coupling, with a core electron lifted to the Fermi level on one atom in a supercell of 64 atoms, and the valence electrons relaxed (ΔSCF). Our own script subtracts the reference crystal's result", "program": "VASP 6.6.1", "known_error": "In our tests on 43 lines of metals it missed the measured shifts by 0.3 eV on average, and Pd's and Pt's in intermetallics were about 0.6 too high."}, "notes": ["The sites of Ir are numbered as the structure lists them, and a value without a site is the mean over its atoms.", "A positive shift is a higher binding energy than the reference's. The initial-state part is from the level's depth in the ground state, and the screening part is positive where the hole is screened less well than in the reference. Satellites, vibrations and surfaces are left out.", "The level's depth is from the crystal's own cell, and the screening part from two runs of the supercell with the same settings, with the hole and without. There the hole's atom is a species of its own, and the others may have softer PAW files.", "The reference was calculated at its measured structure."], "values": {"binding_energy_from_the_fermi_level_eV": 60.39, "binding_energy_shift_eV": -0.41, "initial_state_part_eV": -0.51, "screening_part_eV": 0.1, "binding_energy_from_the_fermi_level_by_site_eV": {"Ir1": 60.01, "Ir2": 60.58}, "binding_energy_shift_by_site_eV": {"Ir1": -0.79, "Ir2": -0.22}, "initial_state_part_by_site_eV": {"Ir1": -0.89, "Ir2": -0.31}, "screening_part_by_site_eV": {"Ir1": 0.1, "Ir2": 0.1}, "counted_from": "the Fermi level", "reference_counted_from": "the Fermi level"}, "structure": {"cell": {"a": 5.244, "c": 7.978}, "sites": [["Ir", "4a", 0, 0, 0.25], ["Ir", "8h", 0.184, 0.684, 0], ["Si", "4b", 0, 0.5, 0.25]], "relaxed_in": "r²SCAN", "starting_structure": "a calculated one from the Materials Project"}, "ground_state": {"method": "r²SCAN", "program": "our DFT code", "energy_above_hull_meV_per_atom": 29, "magnetic_order": "none"}, "run_times": {"this_property": ["VASP, r²SCAN ground state with its core levels, 2 runs: 13 s (1 atom, 24×24×24 k-mesh) and 74 s (8 atoms, 800 k-points) on 16 vCPUs (AMD EPYC).", "VASP, r²SCAN ΔSCF core-level binding energy from a ground state and a core-hole run, 3 runs: from 4.0 min (27 atoms, 4×4×4 k-mesh) to 31 min (64 atoms, 3×3×3 k-mesh) on 16 vCPUs, summing to 44 min.", "Together these used 12 vCPU-hours.", "Its runs, timed or not, include those on its reference."]}}